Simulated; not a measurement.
{"formula": "Mn2CoGe", "space_group": "P4/mmm", "property": "relaxed structure and formation energy", "method": {"name": "r²SCAN", "program": "dft", "known_error": "On magnetic metals in our tests, it missed measured formation enthalpies by 0.08 eV per atom and volumes by 2% on average. Its competing phases and elements may have used any of our builds. Put on one zero, their energies agreed within 0.13 meV per atom in nine of ten, but about one magnetic run in fifty ended in another state."}, "notes": ["A learned potential took the relaxation's first steps, and DFT finished it. No distortion of lower symmetry was looked for, except any that an order of spins or orbitals brings, so the crystal may be unstable against one.", "The hull is built from a list of measured and predicted phases of these elements, in the same method. Most of those were relaxed by a learned potential and then loosely by DFT, which in a few left the potential's cell as it was.", "In our tests the cohesive energies of 22 transition metals missed by 0.4 eV per atom on average, and a compound carries its elements' errors in proportion.", "The states at the Fermi level are averaged over about 0.1 eV.", "The formation energy is relative to antiferromagnetic δ-Mn (lower in r²SCAN than its usual form), ferromagnetic fcc Co (lower in r²SCAN than its usual form) and diamond Ge.", "r²SCAN puts the magnetic metals Cr, Fe and Co too low in energy beside many of their compounds, so one that has been made can seem unstable, most of all where that element is among its competing phases. In our tests, the formation energies of CoSb, Co₂P, Zr₂Co, HfCo₂, FeGe, FeSi and Cr₃Si lay about 0.1 to 0.2 eV per atom above measured ones, but those of Pt's alloys with Cr or Fe (CrPt₃, FePt, FePt₃ and Fe₃Pt) lay about as far below.", "r²SCAN can give a metal moments that are too large, or that the real one lacks, and can choose the wrong order.", "r²SCAN's large moments on Mn made several metals' volumes over 5% too large in our tests."], "caution": "Some of these results are doubtful; see the notes after them.", "structure": {"cell": {"a": 4.032, "c": 3.28}, "sites": [["Mn", "2e", 0, 0.5, 0.5], ["Co", "1a", 0, 0, 0], ["Ge", "1c", 0.5, 0.5, 0]], "relaxed_in": "r²SCAN", "before_relaxation": {"source": "a calculated one from the Alexandria database", "space_group": "P4/mmm", "cell": {"a": 3.635, "c": 3.667}, "sites": [["Mn", "2e", 0, 0.5, 0.5], ["Co", "1a", 0, 0, 0], ["Ge", "1c", 0.5, 0.5, 0]]}}, "values": {"formation_energy_eV_per_atom": -0.186, "energy_above_hull_meV_per_atom": 43, "cohesive_energy_eV_per_atom": 3.95, "band_gap_eV": 0.0, "states_at_fermi_level_per_eV_per_atom": 0.29, "unenhanced_sommerfeld_coefficient_mJ_per_K2_per_mol_of_atoms": 0.68, "density_g_per_cm3": 7.52, "volume_Å3_per_atom": 13.33, "magnetic_order": "ferromagnetic", "kind_of_order_is_decided_in_this_method": true, "net_moment_μB_per_formula_unit": 8.93, "dimensions_of_bonding": 3, "is_polar": false, "nearest_neighbours_Å": {"Mn–Co": 2.6, "Mn–Ge": 2.6}, "neighbours": {"Mn": "4 Co at 2.60 Å, 4 Ge at 2.60 Å and 4 Mn at 2.85 Å [cuboctahedron]", "Co": "8 Mn at 2.60 Å and 4 Ge at 2.85 Å [cuboctahedron]", "Ge": "8 Mn at 2.60 Å and 4 Co at 2.85 Å [cuboctahedron]"}, "shortest_distances_of_other_pairs_Å": {"Co–Co": 3.28, "Ge–Ge": 3.28}, "lowest_mixture_of_other_formulas": [{"formula": "Mn5Ge3", "space_group": "P6_3/mcm", "share_of_atoms": 0.429, "formation_energy_eV_per_atom": -0.193, "structure_is_from": "the Materials Project"}, {"formula": "Co2MnGe", "space_group": "Fm-3m", "share_of_atoms": 0.357, "formation_energy_eV_per_atom": -0.272, "structure_is_from": "the Materials Project"}, {"formula": "Mn2Co", "space_group": "I4/mmm", "share_of_atoms": 0.214, "formation_energy_eV_per_atom": -0.227, "structure_is_from": "our own calculations"}], "energy_above_that_mixture_meV_per_atom": 43}, "measured": ["Measured on Mn2CoGe (F-43m): saturation moment per atom 0.7475 μB (polycrystal, 5 K, SQUID)."], "notes_on_the_results": {"notes": ["The crystal's relaxation moved far from the starting structure.", "Another structure of this formula, one from the Materials Project in space group F-43m, lies 52 meV per atom above the crystal."]}, "run_times": {"relaxation_and_ground_state": ["The learned potential PET-OMat, first guess at the structure, which DFT may not use (4 atoms): 11 s on 4 vCPUs (AMD EPYC).", "r²SCAN single point, 17 runs (spin-polarised): from 8 s (4 atoms, 200 k-points) to 25 s (4 atoms, 896 k-points, light settings) on 4 vCPUs (AMD EPYC), summing to 3.8 min.", "r²SCAN single point, 4 runs (spin-polarised): from 8 s (8 atoms, 432 k-points, light settings) to 12 s (8 atoms, 880 k-points) on 16 vCPUs (AMD EPYC), summing to 41 s.", "r²SCAN relaxation, 2 runs (4 atoms, spin-polarised): 16 s (686 k-points, 4 steps) and 27 s (700 k-points, 10 steps) on 4 vCPUs (AMD EPYC).", "r²SCAN relaxation, 6 runs (spin-polarised): from 7 s (4 atoms, 720 k-points, 4 steps) to 25 s (4 atoms, 4,056 k-points, 4 steps) on 16 vCPUs (AMD EPYC), summing to 97 s.", "r²SCAN single point with band energies (4 atoms, 3,920 k-points, bands at 340 k-points, spin-polarised): 13 s on 16 vCPUs (AMD EPYC).", "Together these used 59 vCPU-minutes."]}}